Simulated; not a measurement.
{"material": "amorphous SnO₂", "defect": "F in place of O", "method": "These results are calculated by density functional theory, in the hybrid HSE06 unless a key names another functional. The film is modelled by 6 periodic cells, with no surface, which were chosen from 8 for a low energy and a wide gap. First the learned potential PET-MAD-S 1.6 quenched them from the melt at about 60 K/ps, with springs to keep hot anions from pairing. r²SCAN then aged each by keeping whichever of over 100 local disturbances lowered it, and r²SCAN+rVV10 relaxed it to zero stress. Plain r²SCAN then relaxed its atoms once more. Each site is a random O atom of a cell. The film only relaxes about the defect, and isn't melted or annealed with it, so an impurity that was there during growth may be bonded otherwise. Our plane-wave PAW DFT code relaxed each charge at fixed volume and spin, first in r²SCAN (500 eV) from distorted starts and from the neighbouring charges' structures, and then in HSE06 (450 eV) from the best of those, at the k-point (¼, ¼, ¼), with Γ too for the band edges. Spin–orbit coupling and zero-point motion are left out. Charged cells have Kumagai and Oba's correction, and vertical levels that of Gake et al., both in our own code, with the film's dielectric constants from perturbation theory in r²SCAN, at Γ in one to three of its cells.", "known_error": "In our tests, mostly on vacancies, H and main-group guests in oxides and nitrides, a site's thermodynamic level in HSE06 moved by 0.05 eV in VASP at the same structures (root mean square), by 0.2 in a cell four times as large, and by 0.2 with 60% more starts, which moved a mean of six sites by 0.1. Most hardly moved, and a few by 1 eV or more. Those starts moved HSE06's vertical levels by 0.4 eV, and formation energies in both HSE06 and r²SCAN by 0.2, apart from two sites in Si₃N₄. Where we compared them, HSE06's gaps of such cells lay from about 1.5 eV under measured ones (SiO₂ and AlN) to about 1 over (Nb₂O₅), so whether a level near an edge is in a real film's gap isn't settled.", "check_against_measurements": "In HSE06, eleven vertical levels in amorphous oxides were 0.9 eV from measured absorption, photoemission and detrapping energies (root mean square), which misses our bar of 0.6, though an absorption also has the attraction that these leave out. The error in a change was 1.2 eV, against 2.1 for predicting none. HSE06's thermodynamic levels in two silicate glasses failed against redox potentials in melts: under 80% of pairs were in order, and changes were worse than predicting none. A melt compensates each charge and these cells don't, and the errors follow the defect's charge, by about 1 eV for each unit.", "definitions": "A level is the Fermi level at which two relaxed charges are equal in energy, whatever barrier lies between them. A vertical level keeps the atoms of its first charge, and has no attraction between electron and hole. Each method's edges are its own highest filled and lowest empty levels of the same cell with nothing added. They can be tail states, and they and the film's own traps can lie on the miscoordinated atoms that a fast quench leaves. U is the level at which a charge gains an electron less that at which it loses one. It is given only at sites where every carrier is on or beside the defect, so its mean needn't be the difference of the mean levels. A carrier counts as spread if under about half of it lies in a sphere of 15 atoms' volume. So small a cell can't hold a shallow, hydrogen-like state. A state with no unpaired electron is spin-restricted. Each method has its own state of each charge, which is the lowest that it found, except that one with a spread carrier has to be 0.7 eV lower to count, and one with a carrier trapped elsewhere 0.5 eV. Charges that weren't tried can be lower, as the film itself can trap further carriers. A bond is any contact within 0.45 Å of the covalent radii's sum that no third atom bridges at over 80°. Formation energies have the Fermi level at the method's own valence edge, and exchange atoms with F₂ molecules and O₂ molecules. They leave out what the glass itself gained, where undoing the defect shows a gain. An atom's spin or share is that in its Voronoi cell.", "charges_tried": ["+1", "0", "−1"], "site": "6 of 6", "place_angstrom": [6.16, 4.84, 8.57], "bonds_of_the_O_that_was_there_in_r2scan": "Sn at 1.97, Sn at 2.01, Sn at 2.37 Å", "the_host_cells_atoms_by_number_of_bonds_in_r2scan": {"O": {"2": 8, "3": 61, "4": 1}, "Sn": {"5": 7, "6": 28}}, "structure_before_relaxing_made_from_the_r2scan_host": {"lattice_angstrom": [[11.036, -0.02, -0.331], [-0.02, 10.767, -0.171], [-0.331, -0.171, 11.378]], "positions_angstrom": {"O1": [4.85, 9.28, 6.89], "O2": [3.89, 9.91, 4.09], "O3": [2.71, 6.24, 3.47], "O4": [9.47, 9.41, 8.02], "O5": [8.44, 7.43, 4.58], "O6": [1.76, 2.31, 2.91], "O7": [10.11, 1.2, 3.82], "O8": [5.57, 9.32, 1.49], "O9": [2.18, 9.19, 8.8], "O10": [1.41, 1.11, 9.73], "O11": [7.77, 2.54, 9.96], "O12": [6.33, 2.31, 7.04], "O13": [0.44, 9.58, 10.88], "O14": [3.7, 8.34, 10.75], "O15": [6.9, 0.8, 0.77], "O16": [3.95, 3.95, 4.07], "O17": [7.13, 0.04, 8.0], "O18": [1.82, 6.3, 9.83], "O19": [2.27, 10.71, 1.93], "O20": [5.94, 9.47, 9.78], "O21": [2.13, 7.87, 5.91], "O22": [10.85, 1.7, 0.72], "O23": [-0.2, 7.07, 3.4], "O24": [8.54, 2.58, 1.86], "O25": [10.04, 9.32, 5.06], "O26": [0.37, 2.41, 6.87], "O27": [5.15, 2.22, 10.38], "O28": [0.41, 4.64, 2.21], "O29": [4.96, 6.5, 1.28], "O30": [3.71, 0.07, 11.08], "O31": [8.27, 8.08, 1.56], "O32": [3.18, 2.52, 0.39], "O33": [0.71, 10.38, 7.2], "O34": [2.19, 5.55, 7.22], "O35": [7.56, 7.76, 10.46], "O36": [3.95, 7.14, 8.32], "O37": [6.51, 0.27, 5.11], "O38": [2.63, 3.28, 8.81], "O39": [7.45, 5.03, 0.3], "O40": [5.82, 8.35, 4.37], "O41": [4.09, 4.14, 6.58], "O42": [0.75, 4.85, 5.16], "O43": [4.21, 1.64, 5.51], "O44": [4.13, 0.46, 8.41], "O45": [6.8, 5.04, 5.98], "O46": [0.28, 3.77, 10.74], "O47": [0.1, 4.55, 8.33], "O48": [8.9, 5.67, 9.53], "O49": [8.75, 3.62, 7.44], "O50": [8.96, 1.18, 6.1], "O51": [8.42, 10.25, 10.65], "O52": [2.62, 5.11, 1.09], "O53": [7.68, 7.57, 7.45], "O54": [9.31, 3.83, 4.5], "O55": [1.39, 0.34, 4.61], "O56": [9.99, 1.33, 8.86], "O57": [6.19, 5.39, 3.31], "O58": [2.34, 7.82, 1.09], "O59": [9.43, 5.92, 6.42], "O60": [4.3, 4.95, 10.26], "O61": [8.78, 5.51, 2.22], "O62": [4.53, 6.48, 5.41], "O63": [-0.05, 7.38, 8.27], "O64": [10.6, 9.62, 1.99], "O65": [6.87, 2.84, 3.99], "O66": [7.91, 10.31, 2.98], "O67": [4.86, 1.07, 2.82], "O68": [10.82, 6.63, 0.1], "O69": [5.52, 3.57, 1.5], "Sn70": [4.28, 5.11, 2.45], "Sn71": [-0.12, 5.76, 9.91], "Sn72": [5.42, 0.49, 6.83], "Sn73": [8.78, 6.56, 0.27], "Sn74": [3.81, 5.01, 8.33], "Sn75": [3.31, 1.68, 9.77], "Sn76": [8.8, 1.57, 0.14], "Sn77": [7.35, 4.09, 2.28], "Sn78": [3.29, 6.45, 11.25], "Sn79": [0.55, 2.72, 8.95], "Sn80": [5.83, 10.04, 3.29], "Sn81": [1.43, 3.25, 1.09], "Sn82": [8.2, 1.77, 7.95], "Sn83": [-0.12, 0.58, 5.96], "Sn84": [6.14, 3.91, 10.3], "Sn85": [9.55, 7.96, 6.49], "Sn86": [3.93, 8.38, 5.34], "Sn87": [5.52, 3.35, 5.45], "Sn88": [7.88, 5.45, 7.72], "Sn89": [11.24, 10.25, 8.74], "Sn90": [9.36, 8.68, 3.19], "Sn91": [6.6, 6.61, 4.8], "Sn92": [8.15, 1.3, 4.24], "Sn93": [7.17, 9.48, 0.36], "Sn94": [10.37, 4.1, 6.19], "Sn95": [4.18, 9.2, 8.94], "Sn96": [2.78, 5.3, 5.3], "Sn97": [0.42, 0.61, 2.7], "Sn98": [1.91, 7.44, 7.88], "Sn99": [3.13, 1.02, 3.88], "Sn100": [5.05, 1.63, 0.93], "Sn101": [2.59, 9.67, 0.28], "Sn102": [7.71, 9.14, 8.89], "Sn103": [1.22, 6.54, 2.03], "Sn104": [10.31, 5.11, 3.42], "F105": [6.16, 4.84, 8.57]}}, "gap_in_hse06_ev": 2.37, "gap_in_r2scan_ev": 1.29, "levels": [{"charges": "+1/0", "above_valence_edge_in_hse06_ev": null, "below_conduction_edge_in_hse06_ev": null, "notes_on_hse06": ["Here there is no value, as a carrier is spread over the cell at charge 0."]}, {"charges": "0/−1", "above_valence_edge_in_hse06_ev": null, "below_conduction_edge_in_hse06_ev": null, "notes_on_hse06": ["Here there is no value, as a carrier is spread over the cell at charge 0 and −1."]}], "states_in_hse06": [{"charge": "+1", "unpaired_electrons": 0, "lowest_of_the_charges_tried_at_fermi_levels": "throughout the gap", "formation_energy_in_hse06_ev": -3.23, "formation_energy_in_r2scan_ev": -2.38, "correction_included_in_hse06_ev": 0.11, "bonds_of_the_added_F": "Sn at 2.03, Sn at 2.04 Å", "unpaired_electrons_tried_in_either_method": [0], "starts": {"HSE06": 1, "r²SCAN": 6}, "largest_force_ev_per_angstrom": 0.02, "relaxed_positions_of_atoms_that_moved_over_0.15_angstrom": {"O18": [1.93, 6.08, 9.79], "O21": [2.13, 8.1, 5.77], "O34": [2.01, 5.72, 7.05], "O36": [3.81, 7.19, 8.21], "O41": [4.05, 4.26, 6.68], "O42": [0.81, 4.71, 5.06], "O59": [9.56, 5.95, 6.37], "O60": [4.42, 5.04, 10.08], "Sn74": [3.34, 5.05, 8.39], "Sn84": [6.05, 3.86, 10.47], "Sn88": [8.06, 5.48, 7.66], "Sn98": [1.86, 7.66, 7.66], "F105": [6.46, 4.75, 8.68]}}, {"charge": "0", "unpaired_electrons": 1, "carriers": "some spread over the cell", "bonds_of_the_added_F": "Sn at 2.03, Sn at 2.04 Å", "atoms_with_most_spin": [{"atom": "Sn76", "spin": 0.03, "from_the_added_atom_angstrom": 4.9, "bonds": "O at 2.03, O at 2.03, O at 2.05, O at 2.13, O at 2.15 Å"}], "unpaired_electrons_tried_in_either_method": [1], "starts": {"HSE06": 3, "r²SCAN": 10}, "largest_force_ev_per_angstrom": 0.02, "relaxed_positions_of_atoms_that_moved_over_0.15_angstrom": {"O18": [1.94, 6.07, 9.79], "O21": [2.12, 8.12, 5.77], "O34": [2.01, 5.73, 7.05], "O36": [3.8, 7.2, 8.21], "O41": [4.05, 4.27, 6.69], "O42": [0.82, 4.7, 5.06], "O59": [9.58, 5.95, 6.36], "O60": [4.43, 5.05, 10.09], "Sn74": [3.33, 5.06, 8.4], "Sn84": [6.07, 3.86, 10.45], "Sn88": [8.07, 5.49, 7.66], "Sn98": [1.86, 7.67, 7.66], "F105": [6.45, 4.76, 8.67]}}, {"charge": "−1", "unpaired_electrons": 0, "carriers": "some spread over the cell", "bonds_of_the_added_F": "Sn at 2.02, Sn at 2.04 Å", "other_minima": [{"uncorrected_energy_over_this_in_hse06_ev": 0.58, "unpaired_electrons": 2}], "unpaired_electrons_tried_in_either_method": [0, 2], "starts": {"HSE06": 2, "r²SCAN": 18}, "largest_force_ev_per_angstrom": 0.022, "relaxed_positions_of_atoms_that_moved_over_0.15_angstrom": {"O18": [1.96, 6.07, 9.8], "O21": [2.12, 8.14, 5.76], "O24": [8.44, 2.47, 1.99], "O34": [2.0, 5.75, 7.05], "O36": [3.8, 7.22, 8.2], "O41": [4.04, 4.28, 6.7], "O42": [0.82, 4.7, 5.06], "O59": [9.59, 5.95, 6.34], "O60": [4.44, 5.06, 10.08], "Sn74": [3.33, 5.07, 8.41], "Sn88": [8.08, 5.49, 7.64], "Sn98": [1.85, 7.69, 7.65], "F105": [6.44, 4.78, 8.64]}}]}